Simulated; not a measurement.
{"formula": "BaMn2O3", "space_group": "Immm", "property": "quasiparticle band gap", "method": {"name": "G₀W₀ from r²SCAN, without phonons or spin–orbit coupling, but for the values that name the coupling", "program": "VASP 6.6.1", "known_error": "In our tests on 16 magnetic insulators of 3d metals, G₀W₀ from r²SCAN missed the measured gap, mostly an optical one, by 0.35 eV on average and by 1.1 at worst, and was usually too narrow."}, "notes": ["The d orbitals of Mn are filled as in the ground state, but neither r²SCAN nor G₀W₀ has a U.", "Whether the gap is direct is judged in the zone of the magnetic cell, which is twice as large as the crystal's primitive cell and folds its bands.", "VASP gives the quasiparticle levels, in the ground state's magnetic order, and our own scripts extrapolate them in k-points and basis and interpolate them between k-points.", "The remaining notes are on the crystal's structure and ground state.", "r²SCAN+U can choose the wrong magnetic order, or give one to a crystal that really has none."], "caution": "Some of these results are doubtful; see the notes after them.", "values": {"band_gap_eV": 2.34, "gap_type": "indirect", "least_direct_gap_eV": 2.62, "numerical_error_eV": 0.08, "band_gap_with_spin_orbit_eV": 2.34, "band_gap_in_r²SCAN_eV": 1.41, "quasiparticle_weight_at_valence_top": 0.71, "quasiparticle_weight_at_conduction_bottom": 0.8}, "structure": {"cell": {"a": 3.546, "b": 4.381, "c": 10.973}, "sites": [["Ba", "2a", 0, 0, 0], ["Mn", "4i", 0, 0, 0.312], ["O", "2c", 0.5, 0.5, 0], ["O", "4j", 0.5, 0, 0.2043]], "relaxed_in": "r²SCAN+U (U = 1.7 eV on Mn)", "starting_structure": "a measured one from the Crystallography Open Database"}, "ground_state": {"method": "r²SCAN+U", "program": "our DFT code", "energy_above_hull_meV_per_atom": 0, "band_gap_eV": 1.87, "magnetic_order": "antiferromagnetic"}, "notes_on_the_results": {"notes": ["By their charge within the atoms' spheres, at the nearest k-points that were calculated, the states at the top are 58% Mn d and 32% O p, and those at the bottom 10% O s. At the bottom, most of the charge lies between the spheres. At the k-points that were calculated, the lowest empty level with 35% or more of its charge in d orbitals lies 1.01 eV above the bottom. It has 37% in them, with most on Mn. In r²SCAN that margin is 0.86 eV. The bands are mixed, so counting d levels from another share moves G₀W₀'s margin, to 0.40 eV from 30% and 1.60 eV from 50%. In these runs r²SCAN's own gap is 1.41 eV. The electrons' permittivity ε∞, in the RPA on r²SCAN's orbitals, is 4.8 on the finest mesh. The quasiparticles' weights Z are 0.71 at the top and 0.80 at the bottom.", "Convergence: meshes of 3 and 8 k-points, with the screening and the empty bands cut off at 100 eV, put the two edge states 2.07 eV apart. Extrapolating the mesh changes that by +0.01 eV, and extrapolating the basis by +0.27 eV. These steps are numerical, and only their sum is G₀W₀'s gap. The basis's effect was found on a coarse mesh, with cutoffs of up to 340 eV, and carried to these states by a fit on their orbitals. The gap's numerical error is about ±0.08 eV, mostly from the basis.", "With spin–orbit coupling and the spins along c, the gap is 2.34 eV and the lowest empty d level lies 1.01 eV above the bottom. The shifts are those of like states in PBEsol+U, at the edges' k-points and others near them in energy. They are found in a fixed potential, so any reordering of the d orbitals is left out. Self-consistent r²SCAN+U was tried first, but didn't finish, or didn't reach this state or find its like levels.", "The remaining notes are on the crystal's structure and ground state.", "In its magnetic order, a distortion strains the crystal by up to 0.4%, which is averaged out in the structure that is given."]}, "run_times": {"this_property": ["Our DFT code, r²SCAN+U single point with band energies (12 atoms, 288 k-points, bands at 1 k-point, spin-polarised): 15 s on 16 vCPUs (AMD EPYC)."]}}